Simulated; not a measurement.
{"formula": "MnRu3Ir12", "space_group": "P4/mmm", "property": "Bader charges", "method": {"name": "r²SCAN, with Bader's analysis of the density", "program": "our DFT code", "known_error": "In our tests on over 100 crystals, our DFT code's and VASP's mean charges of an element differed by 0.01 e in the median, and by about 0.3 e at most, in perchlorates, where our DFT code's match a calculation with all the electrons."}, "notes": ["Sites are numbered by element in the order of the structure's list, and are given only where an element's atoms differ by 0.05 e or more.", "A Bader charge is not an oxidation state: in a salt it's usually smaller, and in an alloy it also counts how the atoms share the space.", "Our own script averages the atoms' charges, and gives any maximum of the density on a bond between two like atoms of a non-metal or metalloid to those atoms.", "Electrons between the atoms, as in an electride, count as an atom's unless the density has a maximum there.", "The values leave out spin–orbit coupling.", "The remaining notes are on the crystal's structure and ground state.", "r²SCAN can give a metal moments that are too large, or that the real one lacks, and can choose the wrong order."], "caution": "The crystal's structure or ground state is in some doubt; see the notes after the results.", "structure": {"cell": {"a": 3.824, "c": 15.337}, "sites": [["Mn", "1a", 0, 0, 0], ["Ru", "1b", 0, 0, 0.5], ["Ru", "2g", 0, 0, 0.2487], ["Ir", "1c", 0.5, 0.5, 0], ["Ir", "1d", 0.5, 0.5, 0.5], ["Ir", "2h", 0.5, 0.5, 0.2505], ["Ir", "4i", 0, 0.5, 0.1265], ["Ir", "4i", 0, 0.5, 0.3751]], "relaxed_in": "r²SCAN", "starting_structure": "a calculated one from the Alexandria database"}, "values": {"mean_charges_e": {"Mn": 1.02, "Ru": 0.38, "Ir": -0.18}, "charges_of_unlike_sites_e": {"Ir1": -0.35, "Ir2": -0.12, "Ir3": -0.12, "Ir4": -0.24, "Ir5": -0.13}, "mean_basin_volumes_Å3": {"Mn": 9.1, "Ru": 12.4, "Ir": 14.8}}, "ground_state": {"method": "r²SCAN", "program": "our DFT code", "energy_above_hull_meV_per_atom": 4, "magnetic_order": "ferromagnetic", "kind_of_order_is_decided_in_this_method": false}, "notes_on_the_results": {"notes": ["The remaining notes are on the crystal's structure and ground state.", "The magnetic order is undecided, since the lowest states are too close to rank with confidence."]}, "run_times": {"this_property": ["Our DFT code, r²SCAN single point with Bader charges (16 atoms, 1,152 k-points, spin-polarised): 2.7 min on 16 vCPUs (Intel Xeon)."]}}